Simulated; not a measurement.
{"material": "amorphous C₅₁H₄₉ at 2.168 g/cm³", "family": "covalent amorphous films", "design": {"base": "C", "second": "H", "second_percent": 49, "third": null, "third_percent": 0, "fourth": null, "fourth_percent": 0, "packing": 96}, "nominal_atomic_percent": {"C": 51.0, "H": 49.0}, "method": "One cell of this glass, which learned potentials quenched from the melt and DFT then relaxed. One cell's values scatter about the glass's. Springs hindered gas molecules from forming while it was hot, and where there is Si they also hinder any O from bonding to C or H. The density is an input. So fast a quench leaves far more dangling bonds than a real film has, and the composition may really crystallise or unmix. VASP then calculated the cells in r²SCAN+rVV10 at one k-point, without spin. A cell counts as relaxed if no force is over 0.15 eV/Å. A learned potential proposes how the ions follow a strain or a field, and directions in which it slides are pinned. That can leave one cell's modulus a fifth too high. The moduli are Voigt's averages, an upper bound. Neighbours are counted within 0.4 Å of the sum of their covalent radii but not across four-membered rings, and their means are over the atoms other than hydrogen. The mean bond length averages each kind of bond's median, and leaves out bonds to hydrogen. The formation energy is from the elements' crystals and molecules, whose runs had their own cutoff and k-meshes, with no correction. The electrons' responses are plain r²SCAN's. The spectrum is of independent electrons on a finer mesh, with the empty bands raised by HSE06's shift. The index is at 633 nm, from ε∞ in a finite field, with that spectrum's dispersion. A defect's absorption can pull a cell's index below √ε∞.", "check_against_measurements": {"summary": "Against measurements on deposited films, at their measured densities, this method's mean error, and its root-mean-square error in a change, were: Young's modulus 15% high and 31% (9 cases, and 4 with no value); index 31% high and 76% (10 cases, and 7 with no value); dielectric constant κ 4% low and 23% (13 cases, and 1 with no value). Over amorphous materials of all sorts, they were 1% high and 2% for 50 bond lengths, and 1% high and 13% for 53 coordination numbers. The index did no better than predicting no change. No formation energy or thermal conductivity was compared.", "properties": {"Young's modulus": {"bar": "missed, with an error in a change of 31%, against a bar of 22% and 143% for predicting no change", "least_change_taken_as_resolved": "37%"}, "dielectric constant κ": {"bar": "missed, with an error in a change of 23%, against a bar of 15% and 40% for predicting no change", "least_change_taken_as_resolved": "27%"}, "mean bond length": {"bar": "missed, with an error in a change of 2.7% among films, against a bar of 2% and 22% for predicting no change", "least_change_taken_as_resolved": "4%"}, "mean coordination number": {"bar": "missed, with an error in a change of 13% (15% among films), against a bar of 10% and 69% for predicting no change", "least_change_taken_as_resolved": "17%"}}, "failed": {"refractive index": "an error in a change of 76%, against a bar of 3.5% and 18% for predicting no change"}}, "atoms_in_the_cell": {"C": 77, "H": 74}, "density_g_per_cm3": 2.168, "youngs_modulus_gpa": 222.236, "mean_coordination": 3.844, "mean_bond_length_angstrom": 1.492, "formation_energy_ev_per_atom": 0.185, "pressure_gpa": 27.326, "bulk_modulus_gpa": 194.631, "shear_modulus_gpa": 84.843, "failures": [], "structure_from_the_learned_potential": {"cubic_cell_side_angstrom": 9.148, "positions_angstrom": {"C": [[3.721, 8.83, 6.38], [0.297, 3.841, 8.183], [2.007, 2.097, 8.121], [3.552, 3.186, 0.517], [2.616, 4.342, 7.494], [1.573, 4.487, 8.636], [4.277, 5.091, 3.739], [4.179, 1.782, 4.466], [6.554, 1.446, 2.057], [6.492, 4.902, 7.546], [8.329, 5.742, 3.469], [8.767, 1.455, 7.861], [7.754, 0.682, 2.344], [8.927, 3.195, 5.398], [6.864, 6.353, 7.67], [3.428, 1.845, 3.146], [4.764, 3.053, 5.043], [3.525, 8.497, 7.792], [3.189, 3.9, 1.821], [0.211, 6.195, 0.447], [7.395, 5.568, 4.669], [2.551, 3.79, 5.184], [5.844, 0.669, 7.063], [1.747, 8.326, 3.317], [1.736, 9.003, 0.26], [8.444, 3.904, 0.087], [4.452, 4.351, 2.474], [7.424, 3.6, 2.74], [1.5, 1.394, 4.882], [4.534, 8.537, 8.664], [4.426, 5.23, 6.049], [2.492, 2.96, 2.776], [0.662, 2.473, 7.703], [2.644, 6.717, 9.066], [1.444, 6.86, 3.191], [1.458, 5.806, 0.075], [3.509, 1.668, 0.696], [8.041, 1.476, 9.144], [4.367, 8.08, 0.87], [6.834, 2.811, 1.617], [0.523, 3.512, 6.647], [2.596, 3.375, 8.558], [4.04, 1.334, 1.985], [0.403, 6.345, 4.116], [0.907, 0.494, 5.658], [2.848, 1.042, 4.357], [0.74, 2.566, 4.38], [5.861, 8.656, 8.039], [1.753, 4.314, 6.319], [7.469, 8.508, 2.927], [2.116, 1.289, 0.201], [5.211, 4.424, 6.987], [5.152, 0.019, 5.915], [8.72, 0.787, 1.164], [8.827, 7.58, 0.192], [2.238, 8.037, 8.324], [1.78, 3.562, 3.945], [2.927, 8.682, 4.142], [5.948, 7.387, 7.132], [0.373, 8.706, 0.857], [5.368, 0.79, 1.952], [3.93, 4.324, 4.973], [6.38, 7.721, 2.302], [5.96, 7.926, 5.753], [5.415, 3.036, 6.429], [5.343, 8.562, 1.778], [3.363, 7.228, 1.131], [3.854, 5.079, 7.38], [5.371, 5.188, 1.66], [5.209, 1.961, 7.442], [8.377, 5.143, 0.916], [7.784, 2.815, 0.481], [3.075, 7.89, 5.405], [8.664, 0.096, 5.582], [3.866, 5.903, 8.577], [8.482, 4.636, 2.41], [5.25, 0.771, 4.628]], "H": [[0.824, 5.624, 4.789], [8.039, 1.626, 7.095], [4.962, 3.429, 2.721], [4.851, 6.135, 5.716], [0.299, 4.148, 2.42], [6.267, 5.33, 2.222], [8.319, 8.724, 6.465], [4.558, 3.446, 0.222], [5.62, 3.187, 4.382], [2.517, 4.735, 1.633], [4.211, 1.257, 0.004], [7.816, 2.905, 3.461], [8.036, 2.6, 5.546], [5.643, 2.322, 8.372], [7.942, 5.753, 5.586], [3.786, 8.465, 3.508], [7.956, 0.856, 5.291], [6.222, 1.264, 4.567], [1.991, 8.807, 2.394], [0.065, 7.12, 4.789], [6.856, 4.647, 4.819], [6.608, 4.439, 8.511], [1.355, 4.487, 3.611], [7.892, 6.475, 7.333], [5.643, 4.812, 0.69], [8.792, 7.739, 8.262], [6.651, 8.658, 8.769], [0.555, 8.305, 1.826], [7.401, 5.588, 0.817], [0.05, 0.478, 7.734], [3.236, 6.821, 2.105], [5.248, 0.044, 3.844], [5.249, 5.511, 3.955], [6.664, 6.342, 4.628], [6.62, 4.059, 3.274], [4.959, 6.985, 7.214], [1.687, 2.491, 2.215], [6.716, 7.055, 1.517], [5.489, 7.334, 4.983], [2.383, 8.697, 1.068], [6.842, 0.869, 6.73], [4.957, 6.154, 1.513], [2.323, 6.274, 3.377], [5.953, 7.044, 3.046], [0.19, 2.269, 3.496], [5.91, 3.223, 1.258], [3.693, 7.038, 5.216], [7.806, 7.609, 0.52], [1.157, 6.607, 2.179], [6.947, 8.143, 5.409], [6.881, 6.57, 8.727], [6.486, 2.998, 6.224], [7.893, 6.508, 2.872], [1.462, 1.822, 0.862], [1.496, 8.928, 6.179], [8.614, 4.107, 4.943], [2.143, 7.457, 5.756], [0.275, 1.508, 1.554], [4.156, 1.838, 7.591], [7.146, 8.691, 3.929], [2.555, 1.676, 7.289], [3.881, 5.164, 0.201], [7.084, 0.993, 9.028], [1.502, 7.809, 7.562], [1.461, 5.362, 6.203], [3.192, 0.623, 6.259], [0.862, 8.842, 3.647], [8.271, 1.189, 3.158], [2.737, 2.807, 5.606], [7.278, 4.414, 6.981], [3.652, 5.96, 3.628], [8.393, 7.968, 2.992], [4.787, 6.419, 8.733], [8.642, 8.514, 4.793]]}}, "structure_relaxed_by_dft": {"cubic_cell_side_angstrom": 9.148, "positions_angstrom": {"C": [[3.729, 8.805, 6.352], [0.343, 3.842, 8.159], [2.016, 2.085, 8.094], [3.583, 3.109, 0.54], [2.648, 4.337, 7.504], [1.611, 4.471, 8.634], [4.33, 5.061, 3.736], [4.227, 1.774, 4.46], [6.581, 1.552, 1.989], [6.536, 4.875, 7.571], [8.306, 5.776, 3.493], [8.795, 1.469, 7.831], [7.706, 0.7, 2.331], [8.964, 3.229, 5.36], [6.909, 6.326, 7.688], [3.454, 1.793, 3.183], [4.814, 3.034, 5.06], [3.496, 8.476, 7.755], [3.25, 3.865, 1.829], [0.208, 6.193, 0.425], [7.401, 5.557, 4.713], [2.597, 3.763, 5.196], [5.858, 0.645, 7.093], [1.762, 8.302, 3.291], [1.666, 8.98, 0.231], [8.513, 3.911, 0.082], [4.518, 4.32, 2.465], [7.477, 3.659, 2.747], [1.51, 1.376, 4.861], [4.494, 8.507, 8.626], [4.478, 5.209, 6.053], [2.554, 2.935, 2.783], [0.689, 2.491, 7.652], [2.627, 6.717, 9.033], [1.453, 6.833, 3.23], [1.459, 5.804, 0.066], [3.422, 1.588, 0.688], [8.106, 1.479, 9.146], [4.263, 8.153, 0.835], [6.933, 2.901, 1.607], [0.552, 3.552, 6.617], [2.624, 3.345, 8.57], [4.019, 1.182, 1.98], [0.362, 6.401, 4.143], [0.901, 0.473, 5.616], [2.862, 1.015, 4.339], [0.766, 2.562, 4.357], [5.854, 8.626, 8.064], [1.803, 4.327, 6.306], [7.298, 8.544, 2.905], [2.041, 1.277, 0.18], [5.249, 4.404, 7.009], [5.17, 0.004, 5.93], [8.72, 0.765, 1.194], [8.759, 7.565, 0.252], [2.189, 8.017, 8.293], [1.829, 3.548, 3.947], [2.929, 8.657, 4.137], [5.988, 7.367, 7.149], [0.337, 8.677, 0.888], [5.422, 1.005, 1.736], [3.979, 4.302, 4.981], [6.039, 7.886, 2.448], [5.983, 7.917, 5.767], [5.458, 3.013, 6.459], [5.004, 8.819, 1.867], [3.336, 7.236, 1.107], [3.896, 5.056, 7.389], [5.374, 5.221, 1.65], [5.24, 1.941, 7.476], [8.403, 5.148, 0.915], [7.884, 2.823, 0.49], [3.102, 7.849, 5.385], [8.644, 0.13, 5.547], [3.866, 5.901, 8.576], [8.528, 4.684, 2.428], [5.294, 0.764, 4.638]], "H": [[0.728, 5.67, 4.846], [8.031, 1.674, 7.104], [5.056, 3.406, 2.698], [4.913, 6.105, 5.71], [0.355, 4.217, 2.452], [6.273, 5.424, 2.195], [8.316, 8.69, 6.398], [4.604, 3.326, 0.241], [5.676, 3.162, 4.402], [2.58, 4.705, 1.632], [4.092, 1.19, 9.105], [7.841, 2.952, 3.474], [8.05, 2.664, 5.521], [5.676, 2.296, 8.412], [7.974, 5.693, 5.624], [3.786, 8.436, 3.509], [7.952, 0.936, 5.349], [6.274, 1.247, 4.606], [2.051, 8.728, 2.348], [0.028, 7.204, 4.786], [6.863, 4.63, 4.823], [6.637, 4.417, 8.541], [1.421, 4.491, 3.63], [7.942, 6.442, 7.353], [5.626, 4.88, 0.662], [8.618, 7.781, 8.339], [6.608, 8.647, 8.837], [0.541, 8.28, 1.859], [7.409, 5.556, 0.828], [0.066, 0.49, 7.66], [3.178, 6.861, 2.091], [5.287, 0.046, 3.853], [5.303, 5.48, 3.956], [6.679, 6.342, 4.706], [6.645, 4.117, 3.241], [5.013, 6.943, 7.208], [1.748, 2.472, 2.214], [6.272, 7.279, 1.575], [5.491, 7.314, 5.017], [2.332, 8.709, 1.026], [6.865, 0.824, 6.771], [4.866, 6.151, 1.541], [2.326, 6.263, 3.504], [5.663, 7.188, 3.191], [0.218, 2.284, 3.457], [6.055, 3.36, 1.196], [3.738, 7.011, 5.18], [7.768, 7.543, 0.688], [1.211, 6.513, 2.222], [6.962, 8.129, 5.397], [6.92, 6.54, 8.744], [6.531, 2.97, 6.263], [7.783, 6.498, 2.898], [1.363, 1.835, 0.802], [1.467, 8.826, 6.04], [8.669, 4.13, 4.87], [2.187, 7.387, 5.758], [0.29, 1.451, 1.636], [4.184, 1.822, 7.619], [7.176, 8.7, 3.952], [2.572, 1.64, 7.277], [3.864, 5.164, 0.21], [7.139, 1.021, 8.999], [1.449, 7.773, 7.528], [1.545, 5.388, 6.179], [3.189, 0.591, 6.221], [0.872, 8.841, 3.583], [8.196, 1.188, 3.179], [2.763, 2.779, 5.624], [7.316, 4.387, 6.994], [3.709, 5.934, 3.591], [8.15, 7.897, 2.797], [4.769, 6.434, 8.75], [8.586, 8.633, 4.684]]}}, "run_times": ["melt and quenches on learned NEPs in LAMMPS, and an anneal on PET-MAD-S 1.6, 6 runs (151 atoms): 8,264 to 8,453 s each on 4 vCPUs (AMD EPYC).", "r²SCAN+rVV10 relaxation in VASP, 6 runs (151 atoms): 487 to 1,655 s each on 16 vCPUs (AMD EPYC, Intel Xeon).", "r²SCAN response to a field in VASP, 4 runs (151 atoms): 663 to 1,059 s each on 16 vCPUs (AMD EPYC, Intel Xeon).", "r²SCAN+rVV10 force constants in VASP, 4 runs (151 atoms): 645 to 935 s each on 16 vCPUs (AMD EPYC, Intel Xeon).", "r²SCAN+rVV10 elastic constants in VASP, 6 runs (151 atoms): 894 to 2,228 s each on 16 vCPUs (AMD EPYC, Intel Xeon).", "HSE06 levels in VASP, 4 runs (151 atoms): 72 to 399 s each on 16 vCPUs (AMD EPYC, Intel Xeon).", "r²SCAN optical spectrum in VASP, 4 runs (151 atoms): 222 to 344 s each on 16 vCPUs (AMD EPYC, Intel Xeon)."]}